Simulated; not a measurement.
{"formula": "RbBeBr3", "space_group": "C2/m", "property": "orbital make-up of the electronic states", "method": {"name": "r²SCAN+rVV10, with Löwdin's projections of the states", "program": "our DFT code", "known_error": "In our tests on 61 crystals, our DFT code and VASP agreed within 0.05 eV on a centre and 1 point on a share nine times in ten, but another choice of orbitals often changes a share by 10 to 60% of itself, and typically moves a centre by 0.1 eV, or by 0.3 for an early metal's d and 0.7 for a metal's p."}, "notes": ["Our DFT code projects the states on free atoms' orbitals, made orthogonal by Löwdin's method, and our own script averages over energy, so counts and shares are approximate.", "A shell's centre is the mean energy of the middle 80% of its filled states, over all its element's atoms, and its marks are the means around their 10% and 90% points. Its count includes its share of the bonds, so a formally empty shell has one too.", "Energies are from the valence-band top, and states are counted down to −17 eV. A shell may have gaps between its marks, so its centre is a mean and needn't be a level. Weight in a distant band can pull a mark far out, and the centre too.", "The shares of the highest filled and the lowest empty state are means over any states that are degenerate with them. Those within 0.3 eV can differ, since a flatter band nearby can outweigh that state.", "These states are calculated without spin–orbit coupling, which would split Br 4p and Rb 4p.", "The remaining notes are on the crystal's structure and ground state.", "The gap of a halide in r²SCAN+rVV10 is typically 25 to 35% too narrow, by our tests."], "caution": "Some of these results are doubtful; see the notes after them.", "structure": {"cell": {"a": 11.406, "b": 9.34, "c": 5.536, "beta": 92.31}, "sites": [["Rb", "4i", 0.1739, 0, 0.7381], ["Be", "4g", 0, 0.344, 0], ["Br", "4i", 0.3968, 0, 0.212], ["Br", "8j", 0.1133, 0.2171, 0.2323]], "relaxed_in": "r²SCAN+rVV10", "starting_structure": "a calculated one from the Open Quantum Materials Database"}, "values": {"filled_shells": {"Rb 4p": {"electrons_per_atom": 6.0, "centre_eV": -9.1, "lower_mark_eV": -9.2, "upper_mark_eV": -9.1}, "Br 4p": {"electrons_per_atom": 5.4, "centre_eV": -1.3, "lower_mark_eV": -3.3, "upper_mark_eV": -0.2}}, "shares_within_0.3_eV_of_the_valence_band_top_percent": {"Br 4p": 99, "the rest": 1}, "shares_within_0.3_eV_of_the_conduction_band_bottom_percent": {"Br 4p": 3, "the rest": 97}, "shares_of_the_highest_filled_state_percent": {"Br 4p": 99, "the rest": 1}, "shares_of_the_lowest_empty_state_percent": {"Br 4p": 1, "the rest": 99}}, "ground_state": {"method": "r²SCAN+rVV10", "program": "our DFT code", "energy_above_hull_meV_per_atom": 0, "magnetic_order": "none"}, "notes_on_the_results": {"notes": ["The highest energy at which Rb 4p holds most of the states is −9.03 eV, and the next band begins 4.85 eV above that.", "The rest of the states lies in shells that aren't named, such as most elements' outer s, or in no orbital, as between the atoms. At the conduction-band bottom it is so large that the named shells are a poor description. Most metals' empty p shells aren't projected on, so their neighbours' counts and shares take in part of that weight."]}, "run_times": {"this_property": ["Our DFT code, r²SCAN+rVV10 single point with density of states (10 atoms, 80 k-points, 640-point k-mesh for the density of states): 18 s on 16 vCPUs (AMD EPYC)."]}}